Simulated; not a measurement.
{"formula": "C12H8N6O2S", "space_group": "C2/c", "property": "band gap", "method": {"name": "HSE06, without phonons or spin–orbit coupling, but for the values that name the coupling", "program": "dft", "known_error": ""}, "notes": ["HSE06's band edges were sought on its k-mesh, at points where the ground state's bands lie at or near their edges, and where its own levels pointed to a narrower gap. So a place that symmetry doesn't fix is usually taken from those bands, and is only rough.", "Coordinates of k are in the reciprocal axes of the conventional cell."], "values": {"band_gap_eV": 3.87, "gap_type": "indirect, but nearly direct", "valence_top_at": "near k = (0, 0.5, 0)", "conduction_bottom_at": "zone-boundary point k = (1, 0, 0)", "least_direct_gap_eV": 3.89, "least_direct_gap_at": "zone-boundary point k = (1, 0, 0)", "band_gap_with_spin_orbit_eV": 3.87}, "structure": {"cell": {"a": 20.308, "b": 5.214, "c": 14.639, "beta": 130.6}, "sites": [["C", "8f", 0.0792, 0.2349, 0.1405], ["C", "8f", 0.1041, 0.2266, 0.2541], ["C", "8f", 0.1149, 0.0484, 0.1168], ["C", "8f", 0.1623, 0.0429, 0.3404], ["C", "8f", 0.1734, 0.1364, 0.7026], ["C", "8f", 0.1988, 0.1423, 0.8162], ["H", "8f", 0.034, 0.3759, 0.0742], ["H", "8f", 0.0971, 0.0456, 0.0294], ["H", "8f", 0.199, 0.2768, 0.6782], ["H", "8f", 0.2442, 0.2829, 0.8836], ["O", "8f", 0.0125, 0.3039, 0.8459], ["N", "8f", 0.0837, 0.3705, 0.3118], ["N", "8f", 0.1254, 0.2678, 0.4264], ["N", "8f", 0.1719, 0.0807, 0.4419], ["S", "4e", 0, 0.5695, 0.25]], "relaxed_in": "r²SCAN+rVV10", "starting_structure": "a measured one from the Crystallography Open Database"}, "ground_state": {"method": "r²SCAN+rVV10", "program": "dft", "energy_above_hull_meV_per_atom": 352, "band_gap_eV": 3.09, "magnetic_order": "none"}, "notes_on_the_results": {"notes": ["Spin–orbit coupling doesn't change the gap in r²SCAN on this structure, and so is taken not to change HSE06's."]}, "run_times": {"this_property": ["HSE06 single point with band energies (58 atoms, 16 k-points, bands at 3 k-points): 24 s on 16 vCPUs (AMD EPYC).", "r²SCAN single point, 2 runs (58 atoms): 7 s (24 k-points) and 19 s (81 k-points) on 16 vCPUs.", "r²SCAN single point with band energies, 2 runs (58 atoms, 24 k-points): 9 s (bands at 14 k-points) and 39 s (bands at 36 k-points) on 16 vCPUs.", "r²SCAN+SOC single point with band energies (58 atoms, 24 k-points, with a search for the band edges over many further k-points): 27 s on 16 vCPUs (AMD EPYC).", "Together these used 33 vCPU-minutes.", "Of these, the runs added for a study of the band edges with spin–orbit coupling (methods run: r²SCAN, r²SCAN+SOC) used 27 vCPU-minutes.", "A calculation may also rest on runs that weren't added for it."]}}